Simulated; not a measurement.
{"material": "monolayer SnS on Co(10-10)", "family": "contacts to monolayer semiconductors", "design": {"channel": "SnS", "contact": "Co", "face": "(10-10)"}, "system": "monolayer SnS on Co(10-10)", "channel": "SnS", "contact": "Co", "contact_structure": "hcp", "contact_face": "(10-10)", "method": "One unstrained sheet on a slab of the contact, relaxed in r²SCAN+rVV10 by our DFT code, with 0.1 eV of Gaussian smearing, from a structure that the learned potential PET-MAD had chosen and relaxed. The free sheet's HSE06 band edges, with spin–orbit shifts from r²SCAN in VASP, are placed by the electrostatic potential at the sheet's innermost atoms. The values are the cells' weighted mean.", "check_against_measurements": {"summary": "Against published spectra of 18 monolayers on clean conductors (such as those of Bruix et al.), hole barriers were 0.20 eV off (root mean square, and 0.64 at worst), and the change from one channel to another 0.13 eV off, while three monolayer transistors' electron barriers (Xing et al. and Liu et al.) were 0.16 to 0.63 eV under the calculated ones. The change from one contact to another is much less sure: in those spectra it was 0.23 eV off, no better than predicting no change (0.20), and in devices, mostly of thicker flakes that were calculated as one sheet, it was 0.34 eV off against 0.42, a gain that rests on one laboratory's series, with only 5 of 14 large calculated changes measured at half their size or more. One more measured contact gave no result, as its relaxation didn't settle. A later comparison, with one spectrum each of MoSSe, WSSe, PtTe₂, phosphorene, arsenene and PbI₂ (such as that of Sakano et al.), was worse: their hole barriers were 0.38 eV off (0.73 for phosphorene), and a change of channel 0.41 eV, against 0.73 for predicting none. Beyond those, only the dichalcogenides of Mo and W, PtSe₂, InSe and GaSe were compared. The other properties, the metallic compounds and most of the other contacts weren't.", "properties": {"electron barrier": {"bar": "missed, with an error of 0.23 eV in a change of contact in spectra, against 0.20 for predicting no change, though it met the bar in devices and, over all the spectra, for a change of channel", "least_change_taken_as_resolved": "0.45 eV"}, "hole barrier": {"bar": "missed, with an error of 0.23 eV in a change of contact in spectra, against 0.20 for predicting no change, though it met the bar in devices and, over all the spectra, for a change of channel", "least_change_taken_as_resolved": "0.45 eV"}}, "failed": {"a barrier's change between two contacts, against spectra": "an error in a change of 0.23 eV, against a bar of 0.40 and 0.20 for predicting no change, though it beat that against devices"}}, "limits": "This is an ideal, clean and static contact to an undoped sheet, unlike a metal that is evaporated straight onto one. The free sheet's edges are moved rigidly, which leaves out the contact's screening of the gap and the mixing of their states. Barriers read from transistors can be far lower. Only pure Fe, Co and Ni have spin, and no charge density wave is looked for, though a contact's free top layer can relax into one. The sheet can shift one thin slab's work function by up to about 0.3 eV.", "caution": "Some of these results are doubtful; see the notes after them.", "definitions": "The electron barrier is the sheet's conduction edge less the Fermi level, and the hole barrier the Fermi level less its valence edge. The spacing is between the two facing planes of atoms. The work of separation parts the two without letting either relax.", "free_sheet": {"structure": "puckered", "lattice_A": [3.959, 4.351], "ionisation_energy_eV": 5.134, "electron_affinity_eV": 2.996}, "values": {"electron_barrier_eV": 0.613, "hole_barrier_eV": 1.525, "work_function_of_slab_underside_eV": 4.834, "vacuum_level_change_on_adding_sheet_eV": -0.949, "rigid_work_of_separation_J_per_m2": 2.187, "spacing_between_outer_planes_A": 1.718}, "cells": [{"contact_thickness": "8 planes", "contact_strains": [0.0091, -0.0109], "area_A2": 68.9, "weight": 0.5, "values": {"electron_barrier_eV": 0.608, "hole_barrier_eV": 1.53, "work_function_of_slab_underside_eV": 4.845, "vacuum_level_change_on_adding_sheet_eV": -0.964, "rigid_work_of_separation_J_per_m2": 2.196, "spacing_between_outer_planes_A": 1.716}, "largest_force_eV_per_A": 0.039, "structure_from_learned_potential": {"cell_A": [[3.959, 0.0, 0.0], [0.0, 17.403, 0.0], [0.0, 0.0, 25.569]], "symbols": ["Sn", "Sn", "S", "S", "Sn", "Sn", "S", "S", "Sn", "Sn", "S", "S", "Sn", "Sn", "S", "S", "Co", "Co", "Co", "Co", "Co", "Co", "Co", "Co", "Co", "Co", "Co", "Co", "Co", "Co", "Co", "Co", "Co", "Co", "Co", "Co", "Co", "Co", "Co", "Co", "Co", "Co", "Co", "Co", "Co", "Co", "Co", "Co", "Co", "Co", "Co", "Co", "Co", "Co", "Co", "Co", "Co", "Co", "Co", "Co", "Co", "Co", "Co", "Co", "Co", "Co", "Co", "Co", "Co", "Co", "Co", "Co"], "positions_A": [[2.034, -0.025, 15.368], [4.304, 1.76, 18.527], [2.376, 0.053, 18.064], [4.496, 2.188, 15.968], [2.222, 4.089, 15.429], [4.279, 6.26, 18.208], [2.371, 4.488, 17.991], [4.506, 6.333, 15.586], [2.221, 8.622, 15.335], [4.296, 10.72, 18.2], [2.389, 8.866, 17.84], [4.419, 11.142, 15.614], [2.168, 13.266, 15.439], [4.342, 14.86, 18.569], [2.402, 13.089, 18.151], [4.479, 15.245, 16.005], [-0.01, 0.002, 13.675], [0.0, 2.472, 13.787], [0.041, 5.005, 13.82], [0.016, 7.466, 13.775], [0.043, 9.947, 13.832], [0.009, 12.416, 13.769], [0.005, 14.936, 13.803], [1.97, 16.138, 13.049], [1.968, 1.267, 13.047], [1.979, 3.722, 13.018], [1.998, 6.211, 13.052], [1.988, 8.719, 12.967], [1.995, 11.191, 13.056], [1.974, 13.691, 13.018], [0.0, 16.16, 11.69], [0.0, 1.243, 11.69], [0.0, 3.729, 11.69], [0.0, 6.215, 11.69], [0.0, 8.701, 11.69], [0.0, 11.187, 11.69], [0.0, 13.673, 11.69], [1.98, 14.916, 11.002], [1.98, 0.0, 11.002], [1.98, 2.486, 11.002], [1.98, 4.972, 11.002], [1.98, 7.458, 11.002], [1.98, 9.944, 11.002], [1.98, 12.43, 11.002], [0.0, 14.916, 9.598], [0.0, 0.0, 9.598], [0.0, 2.486, 9.598], [0.0, 4.972, 9.598], [0.0, 7.458, 9.598], [0.0, 9.944, 9.598], [0.0, 12.43, 9.598], [1.98, 13.673, 8.96], [1.98, 16.16, 8.96], [1.98, 1.243, 8.96], [1.98, 3.729, 8.96], [1.98, 6.215, 8.96], [1.98, 8.701, 8.96], [1.98, 11.187, 8.96], [0.0, 13.673, 7.517], [0.0, 16.16, 7.517], [0.0, 1.243, 7.517], [0.0, 3.729, 7.517], [0.0, 6.215, 7.517], [0.0, 8.701, 7.517], [0.0, 11.187, 7.517], [1.98, 12.43, 7.0], [1.98, 14.916, 7.0], [1.98, 0.0, 7.0], [1.98, 2.486, 7.0], [1.98, 4.972, 7.0], [1.98, 7.458, 7.0], [1.98, 9.944, 7.0]]}, "structure_after_dft": {"cell_A": [[3.959, 0.0, 0.0], [0.0, 17.403, 0.0], [0.0, 0.0, 25.569]], "symbols": ["Sn", "Sn", "S", "S", "Sn", "Sn", "S", "S", "Sn", "Sn", "S", "S", "Sn", "Sn", "S", "S", "Co", "Co", "Co", "Co", "Co", "Co", "Co", "Co", "Co", "Co", "Co", "Co", "Co", "Co", "Co", "Co", "Co", "Co", "Co", "Co", "Co", "Co", "Co", "Co", "Co", "Co", "Co", "Co", "Co", "Co", "Co", "Co", "Co", "Co", "Co", "Co", "Co", "Co", "Co", "Co", "Co", "Co", "Co", "Co", "Co", "Co", "Co", "Co", "Co", "Co", "Co", "Co", "Co", "Co", "Co", "Co"], "positions_A": [[1.963, 0.633, 15.802], [3.92, 2.066, 19.091], [1.949, 0.335, 18.717], [3.891, 2.479, 16.456], [1.967, 4.304, 15.792], [3.943, 6.344, 18.67], [1.965, 4.655, 18.629], [3.849, 6.247, 15.927], [1.989, 8.851, 15.485], [3.984, 10.878, 18.342], [2.032, 9.095, 17.992], [4.426, 11.217, 15.787], [1.98, 13.516, 15.478], [3.962, 15.444, 18.526], [1.989, 13.64, 17.945], [3.889, 16.118, 15.934], [0.014, -0.05, 13.804], [-0.015, 2.484, 13.861], [0.033, 5.02, 13.842], [0.042, 7.508, 14.024], [-0.05, 9.942, 13.966], [-0.074, 12.434, 13.931], [0.042, 14.865, 14.036], [1.988, 16.132, 13.125], [1.977, 1.224, 13.151], [1.98, 3.733, 13.153], [1.997, 6.231, 13.122], [1.983, 8.667, 13.023], [1.959, 11.178, 13.142], [1.977, 13.695, 13.02], [0.0, 16.16, 11.755], [0.0, 1.243, 11.755], [0.0, 3.729, 11.755], [0.0, 6.215, 11.755], [0.0, 8.701, 11.755], [0.0, 11.187, 11.755], [0.0, 13.673, 11.755], [1.98, 14.916, 11.015], [1.98, 0.0, 11.015], [1.98, 2.486, 11.015], [1.98, 4.972, 11.015], [1.98, 7.458, 11.015], [1.98, 9.944, 11.015], [1.98, 12.43, 11.015], [0.0, 14.916, 9.591], [0.0, 0.0, 9.591], [0.0, 2.486, 9.591], [0.0, 4.972, 9.591], [0.0, 7.458, 9.591], [0.0, 9.944, 9.591], [0.0, 12.43, 9.591], [1.98, 13.673, 8.87], [1.98, 16.16, 8.87], [1.98, 1.243, 8.87], [1.98, 3.729, 8.87], [1.98, 6.215, 8.87], [1.98, 8.701, 8.87], [1.98, 11.187, 8.87], [0.0, 13.673, 7.444], [0.0, 16.16, 7.444], [0.0, 1.243, 7.444], [0.0, 3.729, 7.444], [0.0, 6.215, 7.444], [0.0, 8.701, 7.444], [0.0, 11.187, 7.444], [1.98, 12.43, 6.821], [1.98, 14.916, 6.821], [1.98, 0.0, 6.821], [1.98, 2.486, 6.821], [1.98, 4.972, 6.821], [1.98, 7.458, 6.821], [1.98, 9.944, 6.821]]}}, {"contact_thickness": "10 planes", "contact_strains": [0.0091, -0.0109], "area_A2": 68.9, "weight": 0.5, "values": {"electron_barrier_eV": 0.618, "hole_barrier_eV": 1.519, "work_function_of_slab_underside_eV": 4.824, "vacuum_level_change_on_adding_sheet_eV": -0.934, "rigid_work_of_separation_J_per_m2": 2.179, "spacing_between_outer_planes_A": 1.72}, "largest_force_eV_per_A": 0.039, "structure_from_learned_potential": {"cell_A": [[3.959, 0.0, 0.0], [0.0, 17.403, 0.0], [0.0, 0.0, 27.823]], "symbols": ["Sn", "Sn", "S", "S", "Sn", "Sn", "S", "S", "Sn", "Sn", "S", "S", "Sn", "Sn", "S", "S", "Co", "Co", "Co", "Co", "Co", "Co", "Co", "Co", "Co", "Co", "Co", "Co", "Co", "Co", "Co", "Co", "Co", "Co", "Co", "Co", "Co", "Co", "Co", "Co", "Co", "Co", "Co", "Co", "Co", "Co", "Co", "Co", "Co", "Co", "Co", "Co", "Co", "Co", "Co", "Co", "Co", "Co", "Co", "Co", "Co", "Co", "Co", "Co", "Co", "Co", "Co", "Co", "Co", "Co", "Co", "Co", "Co", "Co", "Co", "Co", "Co", "Co", "Co", "Co", "Co", "Co", "Co", "Co", "Co", "Co"], "positions_A": [[2.075, 11.203, 17.373], [3.903, 13.402, 20.154], [1.977, 11.584, 19.861], [4.355, 13.678, 17.646], [2.05, 15.991, 17.356], [3.963, 17.968, 20.336], [2.029, 16.096, 19.809], [4.044, 18.564, 17.761], [2.027, 20.462, 17.561], [4.016, 21.988, 20.823], [2.047, 20.228, 20.442], [4.061, 22.373, 18.219], [2.062, 24.173, 17.568], [4.01, 26.242, 20.413], [2.039, 24.519, 20.342], [4.166, 26.145, 17.739], [0.019, -0.001, 15.937], [0.007, 2.457, 15.776], [0.012, 4.966, 15.838], [-0.001, 7.491, 15.812], [0.013, 9.954, 15.941], [0.002, 12.431, 15.91], [-0.026, 14.916, 15.897], [1.978, 16.178, 15.001], [1.988, 1.229, 15.116], [1.983, 3.735, 15.129], [1.98, 6.207, 15.129], [1.983, 8.715, 15.114], [1.983, 11.186, 15.002], [1.977, 13.672, 15.116], [0.0, 16.16, 13.778], [0.0, 1.243, 13.778], [0.0, 3.729, 13.778], [0.0, 6.215, 13.778], [0.0, 8.701, 13.778], [0.0, 11.187, 13.778], [0.0, 13.673, 13.778], [1.98, 14.916, 13.068], [1.98, 0.0, 13.068], [1.98, 2.486, 13.068], [1.98, 4.972, 13.068], [1.98, 7.458, 13.068], [1.98, 9.944, 13.068], [1.98, 12.43, 13.068], [0.0, 14.916, 11.668], [0.0, 0.0, 11.668], [0.0, 2.486, 11.668], [0.0, 4.972, 11.668], [0.0, 7.458, 11.668], [0.0, 9.944, 11.668], [0.0, 12.43, 11.668], [1.98, 13.673, 11.011], [1.98, 16.16, 11.011], [1.98, 1.243, 11.011], [1.98, 3.729, 11.011], [1.98, 6.215, 11.011], [1.98, 8.701, 11.011], [1.98, 11.187, 11.011], [0.0, 13.673, 9.596], [0.0, 16.16, 9.596], [0.0, 1.243, 9.596], [0.0, 3.729, 9.596], [0.0, 6.215, 9.596], [0.0, 8.701, 9.596], [0.0, 11.187, 9.596], [1.98, 12.43, 8.954], [1.98, 14.916, 8.954], [1.98, 0.0, 8.954], [1.98, 2.486, 8.954], [1.98, 4.972, 8.954], [1.98, 7.458, 8.954], [1.98, 9.944, 8.954], [0.0, 12.43, 7.516], [0.0, 14.916, 7.516], [0.0, 0.0, 7.516], [0.0, 2.486, 7.516], [0.0, 4.972, 7.516], [0.0, 7.458, 7.516], [0.0, 9.944, 7.516], [1.98, 11.187, 7.0], [1.98, 13.673, 7.0], [1.98, 16.16, 7.0], [1.98, 1.243, 7.0], [1.98, 3.729, 7.0], [1.98, 6.215, 7.0], [1.98, 8.701, 7.0]]}, "structure_after_dft": {"cell_A": [[3.959, 0.0, 0.0], [0.0, 17.403, 0.0], [0.0, 0.0, 27.823]], "symbols": ["Sn", "Sn", "S", "S", "Sn", "Sn", "S", "S", "Sn", "Sn", "S", "S", "Sn", "Sn", "S", "S", "Co", "Co", "Co", "Co", "Co", "Co", "Co", "Co", "Co", "Co", "Co", "Co", "Co", "Co", "Co", "Co", "Co", "Co", "Co", "Co", "Co", "Co", "Co", "Co", "Co", "Co", "Co", "Co", "Co", "Co", "Co", "Co", "Co", "Co", "Co", "Co", "Co", "Co", "Co", "Co", "Co", "Co", "Co", "Co", "Co", "Co", "Co", "Co", "Co", "Co", "Co", "Co", "Co", "Co", "Co", "Co", "Co", "Co", "Co", "Co", "Co", "Co", "Co", "Co", "Co", "Co", "Co", "Co", "Co", "Co"], "positions_A": [[1.992, 11.324, 17.547], [3.979, 13.361, 20.411], [2.027, 11.581, 20.056], [4.406, 13.694, 17.853], [1.98, 15.967, 17.537], [3.962, 17.927, 20.578], [1.992, 16.115, 20.0], [3.899, 18.603, 17.994], [1.971, 20.525, 17.868], [3.929, 21.943, 21.169], [1.956, 20.216, 20.788], [3.908, 22.375, 18.547], [1.974, 24.187, 17.862], [3.949, 26.237, 20.733], [1.97, 24.549, 20.684], [3.885, 26.145, 17.992], [0.044, -0.046, 16.092], [0.012, 2.44, 15.871], [-0.009, 4.972, 15.919], [0.022, 7.508, 15.907], [0.041, 9.992, 16.077], [-0.047, 12.428, 16.024], [-0.072, 14.919, 15.992], [1.978, 16.2, 15.085], [1.988, 1.228, 15.184], [1.98, 3.714, 15.217], [1.98, 6.221, 15.219], [1.992, 8.715, 15.181], [1.984, 11.156, 15.082], [1.961, 13.669, 15.198], [0.0, 16.16, 13.82], [0.0, 1.243, 13.82], [0.0, 3.729, 13.82], [0.0, 6.215, 13.82], [0.0, 8.701, 13.82], [0.0, 11.187, 13.82], [0.0, 13.673, 13.82], [1.98, 14.916, 13.067], [1.98, 0.0, 13.067], [1.98, 2.486, 13.067], [1.98, 4.972, 13.067], [1.98, 7.458, 13.067], [1.98, 9.944, 13.067], [1.98, 12.43, 13.067], [0.0, 14.916, 11.656], [0.0, 0.0, 11.656], [0.0, 2.486, 11.656], [0.0, 4.972, 11.656], [0.0, 7.458, 11.656], [0.0, 9.944, 11.656], [0.0, 12.43, 11.656], [1.98, 13.673, 10.939], [1.98, 16.16, 10.939], [1.98, 1.243, 10.939], [1.98, 3.729, 10.939], [1.98, 6.215, 10.939], [1.98, 8.701, 10.939], [1.98, 11.187, 10.939], [0.0, 13.673, 9.506], [0.0, 16.16, 9.506], [0.0, 1.243, 9.506], [0.0, 3.729, 9.506], [0.0, 6.215, 9.506], [0.0, 8.701, 9.506], [0.0, 11.187, 9.506], [1.98, 12.43, 8.795], [1.98, 14.916, 8.795], [1.98, 0.0, 8.795], [1.98, 2.486, 8.795], [1.98, 4.972, 8.795], [1.98, 7.458, 8.795], [1.98, 9.944, 8.795], [0.0, 12.43, 7.364], [0.0, 14.916, 7.364], [0.0, 0.0, 7.364], [0.0, 2.486, 7.364], [0.0, 4.972, 7.364], [0.0, 7.458, 7.364], [0.0, 9.944, 7.364], [1.98, 11.187, 6.745], [1.98, 13.673, 6.745], [1.98, 16.16, 6.745], [1.98, 1.243, 6.745], [1.98, 3.729, 6.745], [1.98, 6.215, 6.745], [1.98, 8.701, 6.745]]}}], "notes_on_the_results": {"notes": ["a bond in the sheet has changed by over 10%, so the barriers only say where the free sheet's edges would lie"]}, "run_times": ["starting structure from the learned potential PET-MAD, 2 runs (72 to 86 atoms): 67 to 70 s each on 16 vCPUs (Intel Xeon).", "r²SCAN+rVV10 relaxation in our DFT code, 3 runs (72 to 86 atoms): 2,616 to 5,427 s each on 60 vCPUs (AMD EPYC).", "r²SCAN+rVV10 single point in our DFT code, 2 runs (72 to 86 atoms): 1,327 to 2,756 s each on 60 vCPUs (Intel Xeon).", "r²SCAN+rVV10 single points on the whole and its two parts in our DFT code, 2 runs (72 to 86 atoms): 856 to 1,218 s each on 60 vCPUs (AMD EPYC)."]}